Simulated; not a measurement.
{"formula": "BaMn2Sb2", "space_group": "I4/mmm", "property": "infrared spectrum", "method": {"name": "r²SCAN+rVV10, from the harmonic vibrations at Γ and the Born charges, with those charges from Berry phases, and with the electronic permittivity in HSE06", "program": "dft", "known_error": "In our tests of r²SCAN on 200 measured infrared and Raman lines of 41 crystals, half of the frequencies were within 1.6% and nine in ten within 7%, soft ones worst, but no intensity was compared with a measurement; none of those tests was on a magnet."}, "notes": ["In our tests HSE06's electronic permittivity was 5% below the measured one in MnO, and 7 to 25% below PBEsol+U's in four oxides.", "By symmetry, the optical modes are A1g + B1g + 2Eg, seen in Raman spectra alone; and 2A2u + 2Eu, seen in infrared spectra alone.", "Only a few kinds of bond are examined in naming a mode's motion, so it may also stretch others.", "The lines are at their harmonic, transverse frequencies. Stability away from Γ wasn't calculated. Intensities are areas, averaged over directions and for a mole of the formula as it's written. A relative one has the largest as 100, and is null where symmetry forbids the line. Brackets give the direction of the field that is absorbed. Only the main shares of the kinetic energy are given.", "The values leave out spin–orbit coupling.", "The remaining notes are on the crystal's structure and ground state.", "Without a U, the gap in r²SCAN+rVV10 of a compound with moments on an open d shell can be several times too narrow.", "r²SCAN+rVV10 can choose the wrong magnetic order, or give one to a crystal that really has none."], "structure": {"cell": {"a": 4.396, "c": 14.269}, "sites": [["Ba", "2a", 0, 0, 0], ["Mn", "4d", 0, 0.5, 0.25], ["Sb", "4e", 0, 0, 0.3643]], "relaxed_in": "r²SCAN+rVV10", "starting_structure": "a calculated one from the Materials Project"}, "values": {"infrared_active_lines": 4, "strongest_line_cm-1": 183, "its_intensity_km_per_mol": 400, "total_intensity_km_per_mol": 767, "highest_polar_longitudinal_frequency_cm-1": 212, "lines": [{"frequency_cm-1": 69, "symmetry": "Eu (⊥ c)", "relative_intensity": 41, "raman_active": false, "kinetic_energy": "Ba 72%, Sb 17%"}, {"frequency_cm-1": 77, "symmetry": "A2u (∥ c)", "relative_intensity": 42, "raman_active": false, "kinetic_energy": "Ba 72%, Sb 23%"}, {"frequency_cm-1": 80, "symmetry": "Eg", "relative_intensity": null, "raman_active": true, "kinetic_energy": "Sb 75%, Mn 25%"}, {"frequency_cm-1": 136, "symmetry": "A1g", "relative_intensity": null, "raman_active": true, "kinetic_energy": "Sb 100%"}, {"frequency_cm-1": 156, "symmetry": "B1g", "relative_intensity": null, "raman_active": true, "kinetic_energy": "Mn 100%", "motion": "stretches Mn–Sb"}, {"frequency_cm-1": 183, "symmetry": "Eu (⊥ c)", "relative_intensity": 100, "raman_active": false, "kinetic_energy": "Mn 66%, Sb 34%", "motion": "stretches Mn–Sb"}, {"frequency_cm-1": 189, "symmetry": "Eg", "relative_intensity": null, "raman_active": true, "kinetic_energy": "Mn 75%, Sb 25%", "motion": "stretches Mn–Sb"}, {"frequency_cm-1": 209, "symmetry": "A2u (∥ c)", "relative_intensity": 10, "raman_active": false, "kinetic_energy": "Mn 72%, Sb 28%", "motion": "stretches Mn–Sb"}]}, "ground_state": {"method": "r²SCAN+rVV10", "program": "dft", "energy_above_hull_meV_per_atom": 0, "magnetic_order": "antiferromagnetic"}, "notes_on_the_results": {"notes": ["The Born charges, as means over directions and each element's atoms, are 3.39 for Ba, 1.07 for Mn and −2.76 for Sb. A line's dipole needn't follow from the mean Born charges, since their principal values run from 0.37 to 1.42 for Mn."]}, "run_times": {"this_property": ["r²SCAN+rVV10 finite-difference Γ-point phonons with their ground state (5 atoms, 288 k-points, spin-polarised): 3.0 min on 16 vCPUs (AMD EPYC).", "r²SCAN+rVV10 single point with Berry-phase polarisation (5 atoms, 9×9×9 k-mesh, spin-polarised): 1.8 min on 4 vCPUs (AMD EPYC).", "r²SCAN+rVV10 single point with Berry-phase polarisation, 7 runs (5 atoms, 9×9×9 k-mesh, spin-polarised): 50 s to 2.2 min each on 16 vCPUs (AMD EPYC), summing to 8.3 min.", "HSE06 single point (5 atoms, 75 k-points, spin-polarised): 30 s on 16 vCPUs (AMD EPYC).", "HSE06 DFPT permittivity and Born charges with their ground state (5 atoms, 75 k-points, 144-point k-mesh for the field's response in a reduced basis, 3×3×3 k-mesh for the exact exchange in that response, spin-polarised): 22 min on 32 vCPUs (Intel Xeon).", "Together these used 15 vCPU-hours."]}}